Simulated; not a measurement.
{"fragment": "Al(Me-amd)I", "formula": "AlC4H9N2I", "abbreviations": {"Me-amd": "N,N'-dimethylacetamidinate, C4H9N2"}, "face": "Al₃Sc(111)", "about": "Part of a network of reactions for the thermal atomic layer deposition of Al3Sc on itself. The slab was cut from the crystal at rev-vdW-DF2's lattice (a = 4.094 Å), and is 7.3 Å thick, with its lowest 50% of atoms held and Al and Sc outermost. In rev-vdW-DF2 it had the lowest surface energy of 9 endings of 5 low-index faces that aren't polar, each in its smallest cell, at chemical potentials midway between those of the film's equilibria with its two neighbouring solids. In rev-vdW-DF2's tests of this slab with Cl, CO and an adatom, a finer k-mesh than the energies' moved an energy of adsorption by up to 0.03 eV (2.3%), a wider cell (where the site was the same) by 0.04 eV (2.8%), and more held layers by 0.11 eV (7.6%), where the percentages are of those energies' mean size.", "method": "Plane-wave PAW DFT. rev-vdW-DF2 made the structures and vibrations, from starts that learned potentials proposed, and r²SCAN+rVV10, optB88-vdW and RPBE are single points on those structures. optB88-vdW is close kin to rev-vdW-DF2, so their agreement shows little, and RPBE has no dispersion, so it binds large fragments too weakly. A star marks what is adsorbed. Each fragment is alone in its cell on a clean face, where a film that grows is crowded and rough. Energies are electronic, with no zero-point energy unless they say so. The slab is Al48Sc16, with its lowest 32 atoms held, in a cell of 1.16 nm² by 25 Å, with a dipole correction. Its k-mesh is 2×2 shifted for structures and 3×3 shifted for energies, which are extrapolated from a Gaussian smearing of 0.2 eV. Each energy had a search for lower electronic states. rev-vdW-DF2's also tested for a magnet, and the other methods have spin only where it found one. Free molecules and solids were relaxed in rev-vdW-DF2 too, in cells and meshes of their own, and each method has one cutoff for them and the slab. Atoms count as bonded within 1.22 times the sum of their covalent radii plus 0.1 Å, and hollows of different stacking aren't told apart. Wavenumbers are with the slab held still, so by the reduced mass the stretch of a bond to one of its atoms is too low, by up to about half where that atom is much the lighter.", "search": "The learned potential PET-MAD relaxed 112 starts, which were made by docking it at random sites. It then tried 96 changes to the lowest. Another learned potential relaxed 144 more starts. DFT relaxed 5 of the proposed structures.", "known_errors": ["Against 9 binding energies of H, O and small molecules on Ru, Rh and Ir, derived from measurements, the mean absolute error was 0.33 eV (29% of the mean size) in rev-vdW-DF2, 0.49 (43%) in r²SCAN+rVV10, 0.33 (29%) in optB88-vdW and 0.29 (25%) in RPBE. In rev-vdW-DF2, all of them were too strong. RPBE's error is mostly that of NH₃ and two alkanes, which it binds too weakly or not at all. In rev-vdW-DF2, 7 differences between them of over 0.2 eV (0.61 on average) were 25% off, and 100% had the right sign. So rev-vdW-DF2 missed our pass mark (0.2 eV and 25%, with differences under 50% off and 85% right in sign). Trends between faces are barely tested. No measured case had a halogen, a precursor or a large ligand, or was on Mo or a compound.", "In all 26 whole reactions that were checked against tabulated enthalpies (of metal halides, carbonyls and RuO₄), all four methods put the way from the gaseous precursor to the film too far uphill, by a mean 1.6 to 1.9 eV a molecule (47% to 57% of the mean size). Their spread doesn't show this error, and how it's shared among the steps is unknown.", "A random 75 early fragments were searched again, about three times as hard and from another seed. In rev-vdW-DF2 that found a state over 0.1 eV lower (3% of a mean formation energy) in 6 of them, by at most 0.8 eV. The larger ones among them had had about 50 to 65 starts on PET-MAD, where later ones have 112."], "first_starts_that_became_something_else_on_PET-MAD": {"Al(Me-amd)* + I*": 14}, "formation_energy_eV": {"reaction": "Al(solid) + 4 CH4(g) + 2 NH3(g) + HI(g) → Al(Me-amd)I* + 7 H2(g)", "rev-vdW-DF2": 0.88, "r²SCAN+rVV10": 1.35, "optB88-vdW": 0.56, "RPBE": 2.93, "range": "2.37 eV, 166% of their mean size (0.79 eV without RPBE)", "signs": "agree"}, "in_rev-vdW-DF2": {"bonded": "Al to 2 Al and 1 Sc; I to 1 Sc", "bonds_to_the_slab_Å": {"Al1–Al(s)": [2.75, 2.79], "Al1–Sc(s)": [3.03], "I17–Sc(s)": [3.07]}, "own_bonds_Å": {"Al1–N6": 1.93, "C2–N6": 1.44, "Al1–C7": 2.35, "N6–C7": 1.34, "C7–C8": 1.49, "Al1–N12": 1.94, "C7–N12": 1.34, "N12–C13": 1.44, "Al1–I17": 2.65}, "bader_charge_e": -0.26, "bader_charges_e": {"Al1": 1.36, "C2": 0.36, "N6": -1.37, "C7": 0.97, "C8": 0.01, "N12": -1.37, "C13": 0.37, "I17": -0.73}, "work_function_eV": {"clean": 4.43, "with_it": 3.7}, "d_band_centre_of_the_bonded_atoms_when_clean_eV": 1.95, "largest_move_of_a_slab_atom_Å": 0.18, "wavenumbers_cm-1": "22 29 34 43 57 60 68 81 105 114 120 132 178 212 257 267 286 328 475 550 580 583 796 936 1004 1063 1075 1093 1124 1139 1249 1345 1373 1396 1409 1421 1431 1433 1441 1445 1492 1501 2832 2867 2930 2937 2940 3012 3012 3015 3054", "poses_and_their_eV_above_it_on_the_structures_mesh": [["Al to 2 Al and 1 Sc; I to 1 Sc", 0.0], ["Al to 2 Al and 1 Sc; I to 1 Sc", 0.06], ["Al to 2 Al and 1 Sc; N to 1 Sc", 0.12]], "structure_Å": "Al1 0.00 0.00 2.17; C2 -2.75 -1.11 3.38; H3 -3.61 -0.68 2.82; H4 -3.07 -1.23 4.43; H5 -2.54 -2.10 2.97; N6 -1.56 -0.29 3.27; C7 -1.48 0.97 3.72; C8 -2.57 1.69 4.43; H9 -3.24 2.14 3.68; H10 -2.18 2.51 5.05; H11 -3.17 1.01 5.05; N12 -0.31 1.51 3.35; C13 0.06 2.88 3.58; H14 -0.62 3.60 3.07; H15 0.07 3.14 4.65; H16 1.07 3.05 3.17; I17 2.11 -1.36 3.02; Sc(s) 1.80 -1.08 -0.01; Al(s) -1.11 -1.14 -0.11; Al(s) 0.40 1.48 -0.11"}, "run_times": ["a search for a fragment's poses with the learned potential PET-MAD (81 atoms): 703 s on 16 vCPUs (AMD EPYC).", "relaxations with a learned potential, and not DFT (81 atoms): 20 s on one shared H100.", "rev-vdW-DF2 relaxation of a slab, 6 runs (64 to 81 atoms): 17 to 256 s each on 16 vCPUs (AMD EPYC).", "rev-vdW-DF2 single point on a slab, with a search for lower electronic states, 3 runs (64 to 81 atoms): 14 to 183 s each on 16 vCPUs (AMD EPYC).", "r²SCAN+rVV10 single point on a slab, with a search for lower electronic states, 2 runs (64 to 81 atoms): 59 to 135 s each on 16 vCPUs (AMD EPYC).", "optB88-vdW single point on a slab, with a search for lower electronic states, 2 runs (64 to 81 atoms): 23 to 41 s each on 16 vCPUs (AMD EPYC).", "RPBE single point on a slab, with a search for lower electronic states, 2 runs (64 to 81 atoms): 12 to 37 s each on 16 vCPUs (AMD EPYC).", "rev-vdW-DF2 force constants of an adsorbate by finite differences in the DFT code, 3 runs (81 atoms): 325 to 668 s each on 16 vCPUs (AMD EPYC)."]}